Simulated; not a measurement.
{"formula": "SrP2TeO8", "space_group": "P2_1/c", "property": "elastic stiffness", "method": {"name": "r²SCAN, from the stresses under strains of about 1% with the atoms relaxed, at 0 K", "program": "dft", "known_error": "In our tests of r²SCAN on semiconductors and insulators without moments, the bulk modulus was typically 6% from the measured one (167 crystals), and the shear modulus 4%, mostly too high (57)."}, "notes": ["The constants are the independent ones, in Voigt's notation, with x along a and y in the plane of a and b.", "The first three moduli are a polycrystal's, as Hill's means of Reuss's and Voigt's bounds, and they give the sound speeds and the Debye temperature. The hydrostatic bulk modulus is a single crystal's, in the limit of zero pressure. The minimum conductivity is Cahill's estimate of what vibrations alone would carry in the same solid fully disordered, at high temperature, and isn't the crystal's.", "An elastically stable crystal can still have unstable vibrations.", "The values leave out spin–orbit coupling.", "The remaining notes are on the crystal's structure and ground state.", "The gap in r²SCAN is typically 20 to 30% too narrow, by our tests.", "With spin–orbit coupling a gap in r²SCAN is usually too narrow, so it needn't be nearer the real one than the gap without."], "caution": "The crystal's structure or ground state is in some doubt; see the notes after the results.", "values": {"bulk_modulus_GPa": 66.3, "shear_modulus_GPa": 43.6, "young_modulus_GPa": 107, "poisson_ratio": 0.23, "elastically_stable": true, "elastic_constants_GPa": {"C11": 142, "C12": 30.0, "C13": 52.3, "C22": 109, "C23": 40.4, "C33": 122, "C44": 44.6, "C55": 59.1, "C66": 37.4, "C15": 20.2, "C25": 3.6, "C35": 22.7, "C46": 2.1}, "density_g_per_cm3": 4.23, "hydrostatic_bulk_modulus_GPa": 64.0, "bulk_modulus_bounds_GPa": [64.0, 68.7], "shear_modulus_bounds_GPa": [42.3, 44.9], "universal_anisotropy_index": 0.38, "bulk_over_shear_modulus": 1.52, "young_moduli_along_x_y_z_GPa": [116, 93.7, 90.2], "linear_compressibilities_along_x_y_z_per_TPa": [4.44, 6.26, 4.92], "longitudinal_sound_speed_km_per_s": 5.42, "transverse_sound_speed_km_per_s": 3.21, "mean_sound_speed_km_per_s": 3.56, "debye_temperature_K": 447, "minimum_lattice_thermal_conductivity_W_per_m_K": 1.2}, "structure": {"cell": {"a": 10.566, "b": 7.234, "c": 8.355, "beta": 95.41}, "sites": [["Sr", "4e", 0.0906, 0.1614, 0.3151], ["P", "4e", 0.1493, 0.6643, 0.4636], ["P", "4e", 0.3499, 0.1163, 0.5677], ["Te", "4e", 0.3752, 0.677, 0.7524], ["O", "4e", 0.0657, 0.6661, 0.9436], ["O", "4e", 0.0932, 0.5032, 0.3681], ["O", "4e", 0.182, 0.6237, 0.6471], ["O", "4e", 0.2291, 0.2118, 0.5975], ["O", "4e", 0.2906, 0.7021, 0.4175], ["O", "4e", 0.3359, 0.0557, 0.387], ["O", "4e", 0.387, 0.5489, 0.1791], ["O", "4e", 0.4691, 0.2536, 0.0898]], "relaxed_in": "r²SCAN", "starting_structure": "a calculated one from the Open Quantum Materials Database"}, "ground_state": {"method": "r²SCAN", "program": "dft", "energy_above_hull_meV_per_atom": 0, "magnetic_order": "none"}, "notes_on_the_results": {"notes": ["The remaining notes are on the crystal's structure and ground state.", "The ground state's band edges weren't searched for again with spin–orbit coupling, so its gap with that may be too wide."]}, "run_times": {"this_property": ["r²SCAN relaxation in a fixed cell for the elastic constants, 9 runs (48 atoms, 36 k-points): from 34 s (4 steps) to 3.3 min (7 steps) on 16 vCPUs, summing to 14 min."]}}